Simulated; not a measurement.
{"formula": "HgAl2Se4", "space_group": "I-4", "property": "point defect", "of": {"defect": "Al on Hg's site"}, "method": {"name": "HSE06 supercell at one k-point, with the atoms held where r²SCAN left them after a search in PBEsol, and corrected for its size", "program": "VASP 6.6.1, with our DFT code for the band gap and the permittivities, and pydefect 0.10.1 for the correction"}, "notes": ["Charges from +1 to −1 were calculated, in a supercell of 56 atoms whose images lie 11.6 Å apart. There, at one mean-value k-point, away from Γ, VASP relaxed eleven defect structures with PBEsol, and then, with r²SCAN, the best at each charge that the defect held. A relaxation stops, often at its first step in the second functional, once it is predicted to gain under 4 meV more in the first or 8 meV in the second, and that gain is counted. One that runs out of steps may have up to 50 meV left. The size correction (after Kumagai and Oba) uses a static permittivity of 10.0 to 11.5 by axis.", "Only the nearest neighbours are listed, so longer bonds may be left out.", "The remaining notes are on the crystal's structure and ground state.", "The gap in r²SCAN is typically 20 to 30% too narrow, by our tests.", "With spin–orbit coupling a gap in r²SCAN is usually too narrow, so it needn't be nearer the real one than the gap without."], "caution": "Some of these results are doubtful; see the notes after them.", "values": {"host_band_gap_eV": 2.41, "stable_charges": [1, 0], "further_charges_may_be_stable": true, "transition_levels": [{"charges": "+1/0", "above_valence_band_eV": 2.39, "below_conduction_band_eV": 0.02, "kind": "shallow donor"}]}, "structure": {"cell": {"a": 5.811, "c": 10.819}, "sites": [["Hg", "2a", 0, 0, 0], ["Al", "2b", 0, 0, 0.5], ["Al", "2c", 0, 0.5, 0.25], ["Se", "8g", 0.2279, 0.2307, 0.6377]], "relaxed_in": "r²SCAN", "starting_structure": "a measured one from the Crystallography Open Database"}, "ground_state": {"method": "r²SCAN", "program": "our DFT code", "energy_above_hull_meV_per_atom": 0, "magnetic_order": "none"}, "notes_on_the_results": {"notes": ["VASP then ran HSE06 on two of the defect's structures and on the perfect cell, with the atoms held. Those are the states that were stable in r²SCAN or might become so, and the hybrid hasn't tested any other charge. The valence-band top is the perfect cell's highest level, moved by r²SCAN's step from its k-point to the true top, and the gap of 2.4 eV is HSE06's by our DFT code. These values leave out spin–orbit coupling, which narrows the ground state's gap by 0.12 eV.", "As the Fermi level rises through the gap, the defect's charge goes from +1 to 0. (+1/0) is shallow: no deeper state of its electron was found, and a hydrogen-like model with a calculated band mass of 0.21 free-electron masses binds it by roughly 0.024 eV. No negative state was found to be stable in the gap (but no starting structure put a second electron into the first one's distortion).", "Counting from the valence-band top, the study from r²SCAN's energies, in the same gap, has (+1/0) at 2.37 eV. That study's energy at a charge of 0 isn't plain r²SCAN's, whose self-interaction tends to spread a carrier. The trapped electron's energy is taken from its orbital, as calculated in the same structure without that carrier. Not all of that study's levels are settled.", "At a charge of +1, it has 4 Se at 2.44 Å, where Hg had 4 Se at 2.68 Å.", "At a charge of −1 the extra electrons spread widely from each of the search's usual starting structures that settled in PBEsol, whose conduction band lies too low. So four distorted starting structures were relaxed again at a k-point where that band lies 0.45 eV higher. The lowest structure that kept those electrons localised was relaxed in r²SCAN at the usual k-point, and kept them there too.", "A shallow level's depth isn't the hybrid's own, since the model takes its mass and permittivity from the study in r²SCAN. HSE06 often makes so wide a gap too narrow, by a few tenths of an eV or, in the widest, by over 2 eV, so levels may lie further from one edge or both than is given, and one just inside the true gap may be missed.", "The remaining notes are on the crystal's structure and ground state.", "Learned potentials relaxed some other structures of this formula and put them higher, and DFT didn't calculate them, so one may still be lower."], "on_the_method": {"known_error": "This sort of defect wasn't checked systematically, but donors' levels deeper than 0.1 eV were 0.3 eV from measured ones on average, and anion vacancies' 0.5 eV."}}, "run_times": {"this_property": ["Our DFT code, r²SCAN single point (7 atoms, 4×4×4 k-mesh): 8 s on 4 vCPUs (Intel Xeon).", "Our DFT code, HSE06 single point with band energies (7 atoms, 4×4×4 k-mesh, bands at 1 k-point): 36 s on 16 vCPUs (Intel Xeon).", "Our DFT code, r²SCAN single point with band energies (7 atoms, 5×5×5 k-mesh, bands at 4 k-points): 9 s on 4 vCPUs (Intel Xeon).", "Our DFT code, r²SCAN DFPT Γ-point phonons, permittivity and Born charges with their ground state (7 atoms, 75 k-points, 7×7×7 k-mesh for the density and further k-points of its own for the field's response): 49 s on 16 vCPUs (AMD EPYC).", "pydefect, finite-size charge corrections, 15 runs: 2 to 3 s each on 4 vCPUs, summing to 32 s.", "Its runs, timed or not, include those on the perfect crystal, and the semilocal search for the defect's structures."]}}